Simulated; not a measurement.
{"formula": "BaCaMgSbP", "space_group": "Cmc2_1", "property": "point defect", "of": {"defect": "Ba vacancy"}, "method": {"name": "r²SCAN+rVV10 supercell at one k-point, searched from several starting structures in PBEsol, corrected for its size, and set against HSE06's band edges", "program": "VASP 6.6.1, with our DFT code for the band edges and the permittivity, and pydefect 0.10.1 for the correction"}, "notes": ["Charges from +2 to −2 were calculated, in a supercell of 50 atoms whose images lie 11.8 Å apart. There, at one mean-value k-point, away from Γ, VASP relaxed 21 defect structures with PBEsol, and then, with r²SCAN+rVV10, the best at each charge that the defect held. A relaxation stops, often at its first step in the second functional, once it is predicted to gain under 4 meV more in the first or 8 meV in the second, and that gain is counted. One that runs out of steps may have up to 50 meV left. The size correction (after Kumagai and Oba) uses a static permittivity of 13.8 to 16.6 by axis.", "The remaining notes are on the crystal's structure and ground state.", "Without spin–orbit coupling, a narrow gap in r²SCAN+rVV10 of a compound of Sb, Te, Hg or Tl can be too wide as well as too narrow."], "caution": "Some of these results are doubtful; see the notes after them.", "values": {"host_band_gap_eV": 1.3, "stable_charges": [2, 0, -2], "further_charges_may_be_stable": true, "transition_levels": [{"charges": "+2/0", "above_valence_band_eV": 0.07, "below_conduction_band_eV": 1.23}, {"charges": "0/-2", "above_valence_band_eV": 0.22, "below_conduction_band_eV": 1.08}], "formation_energy_with_fermi_level_at_valence_band_top_eV": {"+2": 3.52, "+1": 4.17, "0": 3.66, "-2": 4.09}, "formation_energy_with_fermi_level_in_mid_gap_eV": 2.79, "growth_for_these_energies": {"favours_the_defect": "most", "chemical_potentials_from_elements_at_0_K_eV": {"Ba": -1.31}, "in_equilibrium_with": ["the phases into which the crystal would decompose, in its place", "solid BaCaMgP₂ from OQMD", "solid BaCaMgSb₂ (structure by analogy)", "solid Ba₅Sb₄ from the Materials Project", "solid BaCa₂Sb₂ (structure by analogy)", "solid CaMg₂P₂ (structure by analogy)"]}, "opposite_growth": {"chemical_potentials_from_elements_at_0_K_eV": {"Ba": -0.64}, "in_equilibrium_with": ["the phases into which the crystal would decompose, in its place", "solid BaCaMgSb₂ (structure by analogy)", "solid BaCa₂Sb₂ (structure by analogy)", "solid Ba₂Mg₁₇ from the Materials Project", "solid Ba₅Sb₃ from the Materials Project"], "adds_to_formation_energy_eV": 0.67}}, "structure": {"cell": {"a": 4.514, "b": 17.364, "c": 7.668}, "sites": [["Ba", "4a", 0, 0.2166, 0], ["Ca", "4a", 0, 0.0333, 0.3654], ["Mg", "4a", 0, 0.4073, 0.1951], ["Sb", "4a", 0, 0.4344, 0.5741], ["P", "4a", 0, 0.1574, 0.6087]], "relaxed_in": "r²SCAN+rVV10", "starting_structure": "a calculated one from the Open Quantum Materials Database"}, "ground_state": {"method": "r²SCAN+rVV10", "program": "our DFT code", "energy_above_hull_meV_per_atom": 21, "magnetic_order": "none"}, "notes_on_the_results": {"notes": ["Aligned by the mean electrostatic potential, HSE06's valence-band top lies 0.21 eV below r²SCAN+rVV10's, and its conduction-band bottom 0.09 eV above r²SCAN+rVV10's, whose gap is 1.00 eV with the supercell's settings. These values leave out spin–orbit coupling, which narrows the ground state's gap by 0.08 eV. Unless it is said below, a deep level stays put while those edges move, so its depth changes by that edge's shift.", "The level (+2/0) takes more than one electron at once (negative U), and there the charge +1 lies 0.58 eV higher. The level (0/−2) takes more than one electron at once, but there the charge −1 lies 0.08 eV higher by a hydrogen-like estimate, so near that a negative U isn't shown.", "At a charge of −2, its 3 nearest P (at first 3.17 to 3.25 Å away) move about 0.15 Å outwards, its 2 nearest Sb (at first 3.51 Å away) move by under 0.05 Å on average, and its nearest Mg (at first 3.63 Å away) moves about 0.2 Å inwards. At a charge of 0, its 3 nearest P (at first 3.17 to 3.25 Å away) move by 0.2 to 0.5 Å outwards, its 2 nearest Sb (at first 3.51 Å away) move about 0.55 Å inwards, and its nearest Mg (at first 3.63 Å away) moves about 0.25 Å inwards, and two Sb have formed a bond of 3.14 Å. At a charge of +2, one Sb atom nearby moves 2.6 Å towards the site, and then has 1 P at 2.62 Å, 1 Sb at 2.96 Å and 1 Mg at 3.19 Å.", "These energies put the crystal 21 meV per atom above its competing phases of other formulas, which is within the functional's error, so it is taken as level with them, which narrows the chemical potentials' range or fixes them.", "At a charge of 0 or above, the vacancy's holes can bond the anions around it in many ways. So further starting structures brought those anions together, or moved one towards the empty site. The most promising new structures, if any, were also relaxed in r²SCAN+rVV10, and count where it finds them clearly lower. A still lower one isn't ruled out. That near the valence-band top, and at so high a charge, (+2/0) may not lie in the gap at all, given the error of the correction for the cell's size.", "The level (+2/0) lies inside r²SCAN's own valence band, and would leave the gap if it moved with that edge to HSE06's. Only the nearest neighbours are listed, so longer bonds may be left out."], "on_the_method": {"known_error": "This sort of defect wasn't checked systematically, but donors' levels deeper than 0.1 eV were 0.4 eV from measured ones on average, and anion vacancies' 0.6 eV; formation energies were 0.5 eV off for Schottky and Frenkel pairs, nearly all in halides, and a like calculation of neutral oxygen vacancies was 0.8 eV off."}}, "run_times": {"this_property": ["Our DFT code, r²SCAN single point, 2 runs (10 atoms): 9 s (36 k-points) and 18 s (160 k-points) on 4 vCPUs (AMD EPYC).", "Our DFT code, r²SCAN single point with band energies, 2 runs (10 atoms, 36 k-points): 15 s (bands at 17 k-points) and 26 s (bands at 62 k-points) on 4 vCPUs (AMD EPYC).", "Our DFT code, HSE06 single point with band energies (10 atoms, 48 k-points, bands at 1 k-point): 1.9 min on 16 vCPUs (Intel Xeon).", "Our DFT code, r²SCAN single point with band energies (10 atoms, 80 k-points, bands at 4 k-points): 23 s on 4 vCPUs (Intel Xeon).", "Our DFT code, r²SCAN DFPT Γ-point phonons, permittivity and Born charges with their ground state (10 atoms, 80 k-points, 270-point k-mesh for the density and further k-points of its own for the field's response): 2.5 min on 16 vCPUs (Intel Xeon).", "pydefect, finite-size charge corrections, 17 runs: 2 to 3 s each on 4 vCPUs (AMD EPYC), summing to 41 s.", "Its runs, timed or not, include those on the perfect crystal, and any on an element, but not those behind its hull of competing phases."]}}